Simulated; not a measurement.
{"formula": "Ti4Mo3Ni", "space_group": "Pmmm", "property": "plasma frequency and Fermi velocity", "method": {"name": "r²SCAN", "program": "The DFT code and BoltzTraP2 26.3.1", "known_error": "In our tests on 28 metals, its plasma frequencies missed the measured ones by 13% in the median and were mostly too high, most of all in the magnets Fe and FeSn, at 1.7 and 2.6 times the measured."}, "notes": ["BoltzTraP2 interpolated the bands from 1914 irreducible k-points. The sums over the Fermi surface are at 300 K, without spin–orbit coupling. The plasma frequency is Drude's, unscreened. All electrons are taken to have one mean free path λ, which isn't calculated. Correlations that make electrons heavier are left out."], "structure": {"cell": {"a": 3.134, "b": 4.447, "c": 8.669}, "sites": [["Ti", "1a", 0, 0, 0], ["Ti", "1c", 0, 0, 0.5], ["Ti", "2r", 0, 0.5, 0.2566], ["Mo", "1f", 0.5, 0.5, 0], ["Mo", "2s", 0.5, 0, 0.2564], ["Ni", "1h", 0.5, 0.5, 0.5]], "relaxed_in": "r²SCAN", "starting_structure": "a calculated one from the Alexandria database"}, "values": {"plasma_frequency_eV": 5.24, "rms_fermi_velocity_1e5_m_per_s": 3.8, "resistivity_times_mean_free_path_1e-16_ohm_m2": 7.48, "lowest_plasma_frequency_eV": 3.96, "highest_plasma_frequency_eV": 6.52, "resistivity_times_mean_free_path_along_best_axis_1e-16_ohm_m2": 5.04, "resistivity_times_mean_free_path_along_worst_axis_1e-16_ohm_m2": 12.1}, "ground_state": {"method": "r²SCAN", "program": "dft", "energy_above_hull_meV_per_atom": 62, "magnetic_order": "none"}, "notes_on_the_results": {"notes": ["The plasma frequency is 6.52 eV along a, 4.91 along b and 3.96 along c, with a root mean square of 5.24. On their own k-mesh, these sums have 1.10 states per eV and atom at the Fermi level.", "The resistivity times λ is 5.04 × 10⁻¹⁶ Ω m² along a, 8.31 along b and 12.1 along c, with a harmonic mean of 7.48."]}, "run_times": {"this_property": ["r²SCAN single point with band energies (8 atoms, 378 k-points, bands at 120 k-points): 25 s on 4 vCPUs (AMD EPYC).", "r²SCAN single point with band energies, 7 runs (8 atoms, 378 k-points): from 9 s (bands at 300 k-points) to 18 s (bands at 957 k-points) on 16 vCPUs (AMD EPYC), summing to 82 s.", "BoltzTraP2, band interpolation and Boltzmann transport, 4 runs (8 atoms, 10 bands): from 4 s (120 irreducible k-points) to 23 s (1,914 irreducible k-points) on 4 vCPUs (AMD EPYC), summing to 39 s.", "Together these used 26 vCPU-minutes."]}}